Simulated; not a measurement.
{"material": "amorphous SiO₂/largely crystalline HfO₂ with an oxide layer of 50% Ta and 50% V", "family": "dipole layers between amorphous silica and largely crystalline hafnia", "design": {"dopant": "Ta", "codopant": "V", "share": 50}, "added_cations_1e14_per_cm2": {"Ta": 3.63, "V": 3.63}, "method": "Learned potentials made this structure. NEP89 quenched the two films, and PET-MAD relaxed them, and then, with every mass set to 25 u, melted the middle of the stack at 5000 K, held it at 3200 K for 4.5 ps, cooled it to 1400 K in 9 ps and then to 100 K, and relaxed it. r²SCAN at 500 eV (PAW, Γ point, dipole correction) then relaxed it for up to 12 steps, towards 0.12 eV/Å. Atoms tagged 0 stayed where the potentials put them, and those tagged 2 moved as one body. The undoped stacks' and crystalline oxides' values were calculated beforehand in the DFT code, with the same PAW files. A threshold shift is the vacuum step of a blank, which is the same stack with a layer of HfO₂, less this stack's.", "check_against_measurements": "This method missed its check: for six elements, differences between mean shifts were 0.32 V off, where 0.25 was allowed and predicting no change gives 0.44. That supports a large change's direction, and not its size. The other quantities are unchecked. No measured shift was compared for V.", "limits": "There is no silicon channel, gate metal or fixed charge, and the layer was put at the interface by hand. The potentials have no explicit long-range electrostatics. PET-MAD's energies favour large dipoles more than r²SCAN's do, so it probably exaggerates differences between layers. The slab's free faces can set its gap. The melt's height is fixed by an assumed volume for each oxide, which the added thickness mostly repeats.", "note": "This is one small glass. Its step scatters from glass to glass by 0.6 to 1.2 V, depending on the layer, so only the mean of many is a prediction. A state's shares are as the DFT code divides it among the atoms, and another division would give other shares.", "zero_of_the_shifts": "The blank only adds HfO₂ to HfO₂, which should shift nothing, yet its vacuum step lies 0.26 ± 0.05 V from that of the stack with no layer, for an unknown cause. So the zero of these shifts is unsure by about that much, and those from the blank were mostly more negative than the measured ones.", "threshold_shift_of_all_cells_V": {"mean": -0.324, "standard_error": 0.056, "cells": 124, "mean_from_the_stack_with_no_layer": -0.07}, "r2SCAN": {"vacuum_step_hafnia_less_silica_eV": -1.842, "slab_gap_eV": 2.19, "highest_filled_state_shares": {"O": 0.94, "Si": 0.0, "Hf": 0.05, "V": 0.0, "Ta": 0.0}, "lowest_empty_state_shares": {"O": 0.27, "Si": 0.0, "Hf": 0.02, "V": 0.7, "Ta": 0.01}, "threshold_shift_V": 0.283, "largest_force_left_eV_per_angstrom": 0.065, "dopants": {"Ta": {"effective_coordination_number": 5.26, "oxygen_bond_angstrom": 1.949, "share_of_its_oxygens_on_Si": 0.15, "share_of_its_oxygens_on_Hf": 0.7}, "V": {"effective_coordination_number": 4.02, "oxygen_bond_angstrom": 1.725, "share_of_its_oxygens_on_Si": 0.2, "share_of_its_oxygens_on_Hf": 0.53}}, "Si_O_Si_bridges": 45, "oxygens_on_one_Si": 6, "O_O_bonds": 0}, "structure_from_the_learned_potentials": {"cell_angstrom": [10.5, 10.5, 30.0], "elements": "O O Si O O O O Si Si O O Si O O O Si O O Si Si Si O O Si O O O Si O O Si Si O O O O O Si Si O O O Si Si O O Si O O Si O O O O O O O O O Si O Si Si O O O O Si Si O O Si O Hf O Hf O Hf Hf O O Hf Hf O O O O Hf O O O O O O O Hf O Hf O Hf O Hf O O Hf O O Hf O O O Hf O Hf O O O O O Hf O O O Hf O O O O Hf Hf O Hf Hf Hf O O O Hf O O O O O Hf O O V O O V V O Ta O O O V O O O O O O O O O O Ta Ta O Ta O", "tags": "0111010001010011100100100000110011000100101011101110101000011010111101111122111211212222112221121111121221112222222211111211121212211212222112221111111111111111111111111111", "positions_angstrom": [[2.293, 9.936, 7.265], [7.183, 0.187, 10.491], [4.612, 7.712, 12.036], [3.083, 5.002, 10.996], [10.026, 10.475, 7.471], [9.528, 9.78, 10.266], [7.614, 9.796, 6.162], [3.198, 8.731, 6.671], [0.568, 2.601, 8.738], [1.292, 0.271, 18.712], [9.346, 1.275, 5.374], [4.266, 0.082, 11.948], [1.461, 1.271, 8.746], [9.196, 4.045, 5.505], [7.663, 4.3, 13.101], [6.489, 6.723, 9.808], [5.863, 8.055, 13.003], [6.15, 9.936, 8.317], [1.002, 10.329, 8.165], [8.229, 5.188, 11.856], [3.392, 6.002, 7.547], [3.493, 7.612, 7.824], [5.14, 4.705, 18.973], [0.441, 7.893, 5.871], [5.853, 1.203, 6.356], [0.282, 7.858, 7.512], [1.754, 5.787, 7.614], [6.083, 5.442, 6.813], [7.506, 8.022, 9.928], [3.253, 1.215, 12.499], [0.398, 6.431, 8.323], [9.341, 2.633, 6.294], [7.088, 5.537, 10.746], [3.125, 2.54, 10.343], [2.081, 8.043, 5.599], [0.166, 2.857, 7.196], [4.703, 9.292, 6.189], [2.925, 4.04, 9.721], [6.062, 10.117, 6.701], [10.09, 9.16, 5.29], [1.046, 2.894, 11.899], [6.029, 2.026, 8.816], [2.644, 5.476, 12.467], [9.2, 10.286, 6.065], [1.269, 9.297, 9.392], [1.388, 3.909, 9.204], [0.546, 9.601, 10.787], [9.614, 5.577, 7.727], [1.196, 0.457, 11.345], [2.15, 1.785, 11.466], [9.925, 2.286, 9.861], [6.267, 6.156, 8.256], [3.682, 6.651, 12.807], [4.55, 5.86, 6.346], [3.704, 9.061, 11.908], [10.116, 6.56, 5.359], [7.469, 5.895, 6.04], [5.995, 3.833, 6.817], [8.076, 2.392, 7.274], [5.97, 0.546, 9.5], [4.65, 0.389, 10.397], [9.087, 5.544, 6.15], [9.975, 2.859, 11.398], [3.85, 4.76, 8.517], [0.571, 8.354, 11.804], [1.102, 5.912, 12.424], [5.106, 7.206, 10.553], [0.105, 6.818, 11.541], [6.465, 2.39, 7.299], [9.416, 4.34, 11.16], [0.306, 6.563, 9.921], [8.064, 9.348, 10.704], [8.259, 0.877, 18.95], [8.027, 8.551, 19.933], [4.67, 0.507, 22.701], [8.162, 1.769, 24.28], [1.808, 10.337, 16.337], [4.435, 6.236, 20.577], [0.876, 6.632, 20.602], [6.408, 2.92, 24.709], [1.151, 5.515, 18.958], [2.91, 1.091, 17.343], [9.908, 4.355, 23.178], [9.39, 7.158, 20.588], [4.669, 5.757, 22.695], [9.915, 0.479, 24.654], [1.158, 0.512, 22.696], [4.664, 7.017, 24.277], [5.721, 1.727, 20.276], [8.107, 3.342, 19.673], [9.917, 8.17, 24.707], [8.165, 8.485, 22.894], [4.667, 8.484, 22.888], [4.744, 2.453, 17.58], [3.264, 7.988, 16.727], [4.663, 1.769, 24.28], [2.624, 2.657, 15.837], [4.55, 10.349, 20.477], [6.718, 9.93, 20.991], [4.743, 8.249, 18.083], [4.472, 0.583, 15.828], [1.159, 1.77, 24.279], [10.048, 9.829, 20.991], [1.159, 3.236, 22.887], [1.161, 7.02, 24.274], [3.616, 6.546, 18.647], [9.088, 2.184, 12.565], [8.09, 5.334, 20.61], [6.418, 0.479, 24.652], [4.662, 3.231, 22.885], [2.911, 5.727, 24.639], [9.915, 9.607, 23.18], [8.158, 5.763, 22.696], [2.91, 4.35, 23.175], [8.159, 3.236, 22.889], [1.153, 5.76, 22.694], [3.236, 4.357, 20.914], [1.24, 8.055, 18.911], [7.183, 8.963, 15.388], [7.643, 1.493, 20.659], [2.738, 6.945, 21.147], [2.912, 8.167, 24.705], [9.679, 0.042, 16.518], [4.109, 2.999, 19.762], [7.652, 0.838, 14.096], [6.412, 5.727, 24.653], [6.638, 9.044, 18.352], [6.412, 8.169, 24.71], [8.343, 2.643, 17.719], [6.418, 9.602, 23.183], [8.17, 0.512, 22.698], [0.718, 3.553, 19.363], [7.872, 9.858, 17.012], [6.41, 4.354, 23.179], [10.197, 3.137, 17.794], [9.91, 2.921, 24.707], [2.912, 0.478, 24.647], [8.164, 7.017, 24.281], [2.911, 2.919, 24.705], [2.694, 9.662, 21.12], [10.123, 4.697, 20.942], [1.164, 8.487, 22.883], [9.908, 5.728, 24.649], [2.915, 9.603, 23.18], [2.795, 4.402, 13.696], [8.686, 2.901, 15.344], [2.905, 4.236, 15.434], [5.499, 0.162, 12.969], [7.044, 1.22, 16.782], [7.921, 2.595, 13.936], [5.641, 5.044, 17.359], [9.089, 6.581, 12.098], [6.908, 9.584, 13.626], [0.617, 7.799, 16.476], [3.124, 1.423, 20.526], [2.431, 2.849, 18.559], [5.525, 1.827, 16.128], [6.029, 2.712, 14.776], [8.179, 9.174, 12.328], [1.858, 5.27, 16.292], [4.754, 8.286, 20.095], [4.092, 10.261, 18.469], [7.112, 4.191, 17.186], [0.283, 2.01, 20.593], [6.336, 4.596, 21.188], [5.941, 6.661, 17.228], [9.169, 8.836, 18.295], [1.987, 6.858, 17.52], [0.47, 9.462, 17.36], [4.468, 4.732, 16.031], [1.143, 0.337, 20.623], [6.964, 6.846, 19.949]]}, "structure_after_r2SCAN": {"cell_angstrom": [10.5, 10.5, 30.0], "elements": "O O Si O O O O Si Si O O Si O O O Si O O Si Si Si O O Si O O O Si O O Si Si O O O O O Si Si O O O Si Si O O Si O O Si O O O O O O O O O Si O Si Si O O O O Si Si O O Si O Hf O Hf O Hf Hf O O Hf Hf O O O O Hf O O O O O O O Hf O Hf O Hf O Hf O O Hf O O Hf O O O Hf O Hf O O O O O Hf O O O Hf O O O O Hf Hf O Hf Hf Hf O O O Hf O O O O O Hf O O V O O V V O Ta O O O V O O O O O O O O O O Ta Ta O Ta O", "tags": "0111010001010011100100100000110011000100101011101110101000011010111101111122111211212222112221121111121221112222222211111211121212211212222112221111111111111111111111111111", "positions_angstrom": [[2.293, 9.936, 7.265], [7.203, 0.189, 10.47], [4.672, 7.772, 12.023], [3.093, 5.08, 10.922], [10.026, 10.475, 7.471], [9.577, 9.835, 10.26], [7.614, 9.796, 6.162], [3.198, 8.731, 6.671], [0.568, 2.601, 8.738], [1.663, 0.384, 18.455], [9.346, 1.275, 5.374], [4.306, 0.126, 11.949], [1.461, 1.271, 8.746], [9.196, 4.045, 5.505], [7.791, 4.347, 13.055], [6.538, 6.756, 9.786], [5.92, 8.107, 12.995], [6.15, 9.936, 8.317], [1.002, 10.329, 8.165], [8.313, 5.237, 11.804], [3.392, 6.002, 7.547], [3.493, 7.612, 7.824], [5.554, 4.861, 18.724], [0.441, 7.893, 5.871], [5.853, 1.203, 6.356], [0.282, 7.858, 7.512], [1.754, 5.787, 7.614], [6.083, 5.442, 6.813], [7.578, 8.042, 9.881], [3.294, 1.254, 12.513], [0.398, 6.431, 8.323], [9.341, 2.633, 6.294], [7.153, 5.572, 10.717], [3.159, 2.572, 10.352], [2.081, 8.043, 5.599], [0.166, 2.857, 7.196], [4.703, 9.292, 6.189], [2.929, 4.052, 9.707], [6.062, 10.117, 6.701], [10.09, 9.16, 5.29], [1.076, 2.922, 11.878], [6.029, 2.026, 8.816], [2.72, 5.529, 12.409], [9.2, 10.286, 6.065], [1.295, 9.302, 9.392], [1.39, 3.903, 9.21], [0.592, 9.634, 10.787], [9.614, 5.577, 7.727], [1.253, 0.485, 11.337], [2.194, 1.814, 11.474], [9.915, 2.292, 9.837], [6.267, 6.156, 8.256], [3.747, 6.698, 12.778], [4.55, 5.86, 6.346], [3.749, 9.107, 11.917], [10.116, 6.56, 5.359], [7.469, 5.895, 6.04], [5.995, 3.833, 6.817], [8.076, 2.392, 7.274], [5.978, 0.55, 9.493], [4.66, 0.413, 10.389], [9.087, 5.544, 6.15], [10.024, 2.899, 11.343], [3.85, 4.76, 8.517], [0.621, 8.392, 11.807], [1.174, 5.956, 12.434], [5.176, 7.268, 10.545], [0.174, 6.855, 11.54], [6.465, 2.39, 7.299], [9.497, 4.391, 11.105], [0.345, 6.584, 9.921], [8.115, 9.371, 10.668], [8.744, 1.038, 18.72], [8.47, 8.71, 19.708], [5.138, 0.671, 22.441], [8.63, 1.933, 24.02], [2.218, 10.46, 16.094], [4.866, 6.412, 20.317], [1.32, 6.785, 20.355], [6.876, 3.084, 24.449], [1.606, 5.667, 18.721], [3.271, 1.204, 17.172], [10.376, 4.519, 22.918], [9.839, 7.308, 20.323], [5.137, 5.921, 22.435], [10.383, 0.643, 24.394], [1.626, 0.676, 22.436], [5.132, 7.181, 24.017], [6.173, 1.878, 19.989], [8.59, 3.506, 19.408], [10.385, 8.334, 24.447], [8.633, 8.649, 22.634], [5.134, 8.648, 22.628], [5.097, 2.553, 17.392], [3.695, 8.117, 16.446], [5.13, 1.933, 24.02], [2.968, 2.75, 15.702], [5.018, 10.48, 20.201], [7.168, 10.089, 20.756], [5.183, 8.386, 17.798], [4.834, 0.678, 15.65], [1.627, 1.934, 24.019], [10.52, 9.968, 20.744], [1.626, 3.4, 22.627], [1.629, 7.184, 24.014], [4.047, 6.709, 18.383], [9.12, 2.185, 12.463], [8.539, 5.491, 20.349], [6.886, 0.643, 24.392], [5.129, 3.395, 22.625], [3.379, 5.891, 24.379], [10.382, 9.771, 22.92], [8.625, 5.927, 22.436], [3.378, 4.514, 22.915], [8.627, 3.4, 22.629], [1.621, 5.924, 22.434], [3.694, 4.519, 20.686], [1.67, 8.196, 18.63], [7.315, 9.044, 15.34], [8.089, 1.68, 20.4], [3.183, 7.121, 20.884], [3.38, 8.331, 24.445], [10.048, 0.11, 16.175], [4.54, 3.153, 19.524], [7.721, 0.903, 14.064], [6.88, 5.891, 24.393], [7.057, 9.218, 18.181], [6.88, 8.333, 24.45], [8.773, 2.794, 17.45], [6.885, 9.766, 22.923], [8.638, 0.676, 22.438], [1.111, 3.718, 19.096], [8.248, 10.007, 16.795], [6.878, 4.518, 22.919], [10.631, 3.277, 17.508], [10.377, 3.085, 24.447], [3.38, 0.642, 24.387], [8.631, 7.181, 24.021], [3.379, 3.083, 24.445], [3.159, 9.815, 20.863], [10.579, 4.857, 20.696], [1.632, 8.651, 22.623], [10.376, 5.892, 24.389], [3.383, 9.767, 22.92], [2.992, 4.39, 13.55], [8.975, 2.963, 15.188], [3.239, 4.32, 15.274], [5.576, 0.222, 12.914], [7.391, 1.352, 16.684], [8.067, 2.66, 13.855], [6.046, 5.2, 17.108], [9.158, 6.618, 12.087], [6.972, 9.636, 13.578], [1.032, 7.918, 16.201], [3.573, 1.543, 20.23], [2.83, 3.013, 18.365], [5.881, 1.915, 15.969], [6.268, 2.896, 14.641], [8.237, 9.197, 12.292], [2.195, 5.377, 16.09], [5.2, 8.431, 19.823], [4.499, 10.371, 18.217], [7.503, 4.328, 16.961], [0.747, 2.161, 20.334], [6.82, 4.705, 20.928], [6.394, 6.81, 16.981], [9.582, 8.997, 18.055], [2.409, 7.005, 17.256], [0.856, 9.585, 17.061], [4.804, 4.856, 15.853], [1.605, 0.493, 20.37], [7.401, 7.003, 19.738]]}, "run_times": ["melt and quench of 2 cells with the learned potential PET-MAD, 64 runs (172 atoms): 1,992 to 7,139 s each on 4 vCPUs (AMD EPYC, Intel Xeon).", "r²SCAN relaxation, 128 runs (172 atoms): 123 to 1,000 s each on 16 vCPUs (AMD EPYC, Intel Xeon).", "HSE06 single point, 4 runs (172 atoms): 624 to 1,039 s each on 16 vCPUs (AMD EPYC, Intel Xeon)."]}